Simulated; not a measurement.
{"formula": "EuZn2", "space_group": "Imma", "property": "relaxed structure and formation energy", "method": {"name": "r²SCAN", "program": "dft", "known_error": "On alloys and other crystals with few anions or none in our tests, it missed measured formation enthalpies by 0.05 eV per atom and volumes by 1.5% on average. Its competing phases and elements may have used one too. Put on one zero, their energies agreed within 0.13 meV per atom in nine of ten, but about one magnetic run in fifty ended in another state."}, "notes": ["A learned potential took the relaxation's first steps, and DFT finished it. No distortion of lower symmetry was looked for, except any that an order of spins or orbitals brings, so the crystal may be unstable against one.", "The hull is built from a list of measured and predicted phases of these elements, in the same method. Most of those were relaxed by a learned potential and then loosely by DFT, which in a few left the potential's cell as it was.", "The states at the Fermi level are averaged over about 0.1 eV.", "r²SCAN puts Eu's filled 4f levels too high, which narrows the gap of a compound of divalent Eu or closes it, and its volume can be 5% too small.", "A non-collinear magnetic order, of which none was calculated, may be lower.", "r²SCAN can choose the wrong magnetic order in a metal."], "caution": "Some of these results are doubtful; see the notes after them.", "structure": {"cell": {"a": 4.624, "b": 7.508, "c": 7.46}, "sites": [["Eu", "4e", 0, 0.25, 0.0511], ["Zn", "8h", 0, 0.0652, 0.6632]], "relaxed_in": "r²SCAN", "before_relaxation": {"source": "a calculated one from the Materials Project", "space_group": "Imma", "cell": {"a": 4.639, "b": 7.508, "c": 7.491}, "sites": [["Eu", "4e", 0, 0.25, 0.0521], ["Zn", "8h", 0, 0.0652, 0.6636]]}}, "values": {"formation_energy_eV_per_atom": -0.324, "energy_above_hull_meV_per_atom": 0, "cohesive_energy_eV_per_atom": 2.03, "band_gap_eV": 0.0, "states_at_fermi_level_per_eV_per_atom": 0.72, "unenhanced_sommerfeld_coefficient_mJ_per_K2_per_mol_of_atoms": 1.69, "density_g_per_cm3": 7.25, "volume_Å3_per_atom": 21.58, "magnetic_order": "antiferromagnetic", "kind_of_order_is_decided_in_this_method": false, "net_moment_μB_per_formula_unit": 0.0, "dimensions_of_bonding": 3, "is_polar": false, "nearest_neighbours_Å": {"Zn–Zn": 2.63, "Eu–Zn": 3.13}, "neighbours": {"Eu": "12 Zn at 3.13 to 3.41 Å and 4 Eu (2 at 3.76 and 2 at 3.83 Å)", "Zn": "4 Zn (1 at 2.63, 2 at 2.65 and 1 at 2.77 Å) and 6 Eu at 3.13 to 3.41 Å"}, "lowest_mixture_of_other_formulas": [{"formula": "Eu3Zn5", "space_group": "Cmcm", "share_of_atoms": 0.8, "formation_energy_eV_per_atom": -0.305, "structure_is_by_analogy": true}, {"formula": "EuZn5", "space_group": "P6/mmm", "share_of_atoms": 0.2, "formation_energy_eV_per_atom": -0.29, "structure_is_from": "the Materials Project"}], "energy_above_that_mixture_meV_per_atom": -21}, "notes_on_the_results": {"notes": ["The formation energy is relative to distorted bcc Eu (antiferromagnetic in r²SCAN) and hcp Zn.", "Learned potentials relaxed some other structures of this formula and put them higher, and DFT didn't calculate them, so one may still be lower. The nearest are in space groups P6_3/mmc and P6/mmm, and are estimated to lie about 20 and 20 meV per atom higher.", "The relaxed crystal is itself among the listed phases, one from the Materials Project, and the Materials Project or the COD lists a sample in its space group.", "The magnetic order is undecided, since the lowest states are too close to rank with confidence.", "In its magnetic order, a distortion strains the crystal by up to 0.7% and shifts atoms by up to 0.01 Å, which is averaged out in the structure that is given."]}, "run_times": {"relaxation_and_ground_state": ["r²SCAN single point, 4 runs (6 atoms, spin-polarised): from 10 s (75 k-points) to 22 s (360 k-points, light settings) on 4 vCPUs (AMD EPYC), summing to 65 s.", "r²SCAN single point, 12 runs (spin-polarised): from 9 s (12 atoms, 180 k-points, light settings) to 37 s (12 atoms, 384 k-points) on 16 vCPUs (AMD EPYC), summing to 3.1 min.", "r²SCAN relaxation, 2 runs (spin-polarised, 5 steps): 13 s (6 atoms, 320 k-points) and 65 s (12 atoms, 384 k-points) on 16 vCPUs (AMD EPYC).", "r²SCAN single point with band energies (12 atoms, 384 k-points, bands at 484 k-points, spin-polarised): 82 s on 16 vCPUs (AMD EPYC).", "Together these used 97 vCPU-minutes."]}}